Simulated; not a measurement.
{"formula": "Al2S3", "space_group": "P6_1", "property": "orbital make-up of the electronic states", "method": {"name": "r²SCAN, with Löwdin's projections of the states", "program": "our DFT code", "known_error": "In our tests on 61 crystals, our DFT code and VASP agreed within 0.05 eV on a centre and 1 point on a share nine times in ten, but another choice of orbitals often changes a share by 10 to 60% of itself, and typically moves a centre by 0.1 eV, or by 0.3 for an early metal's d and 0.7 for a metal's p."}, "notes": ["Our DFT code projects the states on free atoms' orbitals, made orthogonal by Löwdin's method, and our own script averages over energy, so counts and shares are approximate.", "A shell's centre is the mean energy of the middle 80% of its filled states, over all its element's atoms, and its marks are the means around their 10% and 90% points. Its count includes its share of the bonds, so a formally empty shell has one too.", "Energies are from the valence-band top, and states are counted down to −17 eV. A shell may have gaps between its marks, so its centre is a mean and needn't be a level. Weight in a distant band can pull a mark far out, and the centre too.", "The shares of the highest filled and the lowest empty state are means over any states that are degenerate with them. Those within 0.3 eV can differ, since a flatter band nearby can outweigh that state.", "The remaining notes are on the crystal's structure and ground state.", "The gap in r²SCAN is typically 20 to 30% too narrow, by our tests."], "caution": "Some of these results are doubtful; see the notes after them.", "values": {"filled_shells": {"Al 3p": {"electrons_per_atom": 1.6, "centre_eV": null, "lower_mark_eV": null, "upper_mark_eV": -1.4}, "S 3p": {"electrons_per_atom": 4.7, "centre_eV": -2.19, "lower_mark_eV": -4.9, "upper_mark_eV": -0.4}}, "shares_within_0.3_eV_of_the_valence_band_top_percent": {"S 3p": 95, "Al 3p": 2, "the rest": 3}, "shares_within_0.3_eV_of_the_conduction_band_bottom_percent": {"Al 3p": 28, "S 3p": 16, "the rest": 56}, "shares_of_the_highest_filled_state_percent": {"S 3p": 92, "Al 3p": 6, "the rest": 2}, "shares_of_the_lowest_empty_state_percent": {"Al 3p": 28, "S 3p": 14, "the rest": 57}}, "structure": {"cell": {"a": 6.559, "c": 17.199}, "sites": [["Al", "6a", 0.0102, 0.3542, 0], ["Al", "6a", 0.008, 0.3058, 0.6342], ["S", "6a", 0.0055, 0.6596, 0.6318], ["S", "6a", 0.0418, 0.7095, 0.991], ["S", "6a", 0.0486, 0.3486, 0.7784]], "relaxed_in": "r²SCAN", "starting_structure": "a calculated one from the Alexandria database"}, "ground_state": {"method": "r²SCAN", "program": "our DFT code", "energy_above_hull_meV_per_atom": 0, "magnetic_order": "none"}, "notes_on_the_results": {"notes": ["Part of Al 3p lies far down, among the s bands, which pull its lower mark down to −12.6 eV, and can pull its centre too, which comes out at −6.05 eV, so neither is given as a value.", "The rest of the states lies in shells that aren't named, such as most elements' outer s, or in no orbital, as between the atoms. At the conduction-band bottom it is so large that the named shells are a poor description."]}, "run_times": {"this_property": ["Our DFT code, r²SCAN single point with density of states (30 atoms, 75 k-points, 400-point k-mesh for the density of states): 51 s on 16 vCPUs (AMD EPYC)."]}}